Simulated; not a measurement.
{"formula": "C22H32MnN12O10", "space_group": "P-1", "property": "refractive index and optical absorption", "method": {"name": "r²SCAN+rVV10 by independent particles, moved to HSE06's gap, without excitons, local fields, phonons or spin–orbit coupling", "program": "dft", "known_error": "We have no test on magnets, and in our tests on 54 other crystals with direct gaps over 1.2 eV, it missed the refractive index measured below the gap by 3% on average."}, "notes": ["The onsets share the error of HSE06's gap. In our tests on eight chalcogenides of divalent manganese, HSE06 missed the measured gap by 0.3 eV on average, and was about 1 eV too narrow in the one oxide.", "Coordinates of k are in the reciprocal axes of the conventional cell.", "The remaining notes are on the crystal's structure and ground state.", "Without a U, the gap in r²SCAN+rVV10 of a compound with moments on an open d shell can be several times too narrow.", "r²SCAN+rVV10 can choose the wrong magnetic order, or give one to a crystal that really has none."], "caution": "Some of these results are doubtful; see the notes after them.", "structure": {"cell": {"a": 8.412, "b": 8.766, "c": 10.87, "alpha": 110.21, "beta": 107.62, "gamma": 102.61}, "sites": [["Mn", "1a", 0, 0, 0], ["C", "2i", 0.0697, 0.2838, 0.452], ["C", "2i", 0.1157, 0.4934, 0.8877], ["C", "2i", 0.1841, 0.1698, 0.6231], ["C", "2i", 0.2567, 0.4595, 0.9646], ["C", "2i", 0.2873, 0.637, 0.8065], ["C", "2i", 0.3327, 0.1319, 0.6923], ["C", "2i", 0.3627, 0.2635, 0.4978], ["C", "2i", 0.3325, 0.7362, 0.4488], ["C", "2i", 0.4225, 0.5163, 0.96], ["C", "2i", 0.4346, 0.6049, 0.8757], ["C", "2i", 0.486, 0.1642, 0.6675], ["O", "2i", 0.0441, 0.1501, 0.6402], ["O", "2i", 0.0739, 0.9227, 0.1728], ["O", "2i", 0.1266, 0.277, 0.1617], ["O", "2i", 0.2486, 0.0114, 0.9874], ["O", "2i", 0.3708, 0.3168, 0.4085], ["N", "2i", 0.1287, 0.5826, 0.8113], ["N", "2i", 0.2118, 0.2371, 0.5282], ["N", "2i", 0.3598, 0.0641, 0.7881], ["N", "2i", 0.3973, 0.8827, 0.2535], ["N", "2i", 0.4796, 0.9433, 0.1815], ["N", "2i", 0.5031, 0.2291, 0.5728], ["H", "2i", -0.0154, 0.4462, 0.887], ["H", "2i", 0.0206, 0.7116, 0.4948], ["H", "2i", 0.0026, 0.8131, 0.6603], ["H", "2i", 0.0107, 0.896, 0.2294], ["H", "2i", 0.0359, 0.3228, 0.1844], ["H", "2i", 0.1278, 0.4106, 0.457], ["H", "2i", 0.188, 0.9039, 0.2071], ["H", "2i", 0.211, 0.2888, 0.2524], ["H", "2i", 0.2331, 0.3881, 0.0251], ["H", "2i", 0.2675, 0.8242, 0.4266], ["H", "2i", 0.2836, 0.0281, 0.9126], ["H", "2i", 0.2973, 0.712, 0.746], ["H", "2i", 0.2423, 0.6019, 0.3758], ["H", "2i", 0.3437, 0.9905, 0.052], ["H", "2i", 0.3664, 0.7577, 0.5597], ["H", "2i", 0.4422, 0.3463, 0.134]], "relaxed_in": "r²SCAN+rVV10", "starting_structure": "a measured one from the Crystallography Open Database"}, "values": {"refractive_index_at_long_wavelengths": 1.7, "electronic_permittivity": 2.88, "refractive_index_at_589_nm": 1.73, "refractive_index_at_589_nm_by_polarisation": {"at 49° from b": 1.47, "at 38° from c": 1.81, "at 47° from a": 1.87}, "birefringence_at_long_wavelengths": 0.366, "birefringence_at_589_nm": 0.398, "abbe_number": 33, "onset_of_direct_absorption_at_1_per_μm_eV": 3.22, "onset_above_band_gap_eV": 0.02, "onset_of_direct_absorption_at_10_per_μm_eV": 5.46, "direct_absorption_at_589_nm_per_μm": 0, "efficiency_of_an_ideal_solar_cell_0.5_μm_thick_by_direct_absorption_percent": 0.4}, "ground_state": {"method": "r²SCAN+rVV10", "program": "dft", "energy_above_hull_meV_per_atom": 181, "magnetic_order": "ferromagnetic", "kind_of_order_is_decided_in_this_method": false}, "notes_on_the_results": {"notes": ["Every transition is moved up by 1.82 eV, which makes the least direct gap 3.21 eV, as in HSE06. That is also its band gap, to within 0.02 eV.", "The transition across r²SCAN+rVV10's least direct gap, at the zone-boundary point k = (0.5, 0, 0), is forbidden or nearly so: its Kane energy 2|p|²/m is under 0.01 eV. The first transition at that point whose mean Kane energy is 1 eV or more lies 2.42 eV higher.", "Some polarisation reaches 1 per μm at 3.21 eV, but from 3.45 to 4.46 eV none does, and only at 5.78 eV do they all. The first polarisation lies at 32° from a and the last at 45° from b, 69° apart. In between, the strongest absorption falls back to 0.00 per μm, at 3.61 eV.", "Up to 10 eV, the mean ε₂, smoothed by 0.1 eV, has 6 peaks, of which the lowest in energy and the most prominent are 0.17 at 4.9 eV, 4.2 at 5.8 eV, 3.4 at 7.0 eV and 2.0 at 8.8 eV.", "The shift exceeds the gap that it corrects, so the strength of the absorption near the edge is uncertain. Where that absorption is strong, the index is uncertain too, even at long wavelengths. In a magnet one shift for all transitions is crude, and those within an ion's own shell, which colour many such crystals, are missing.", "A weaker band lies below the main absorption, and the onset at 1 per μm may be either's.", "The remaining notes are on the crystal's structure and ground state.", "Its volume ends 8% smaller than in the measured structure from which it began. The calculation leaves out thermal and zero-point expansion.", "The magnetic order is undecided, since the lowest states are too close to rank with confidence. The spins lie 8.4 Å or more apart and hardly couple, so they would be paramagnetic at all but the lowest temperatures."]}, "run_times": {"this_property": ["HSE06 single point with band energies (77 atoms, 12 k-points, bands at 4 k-points, spin-polarised): 1.8 min on 32 vCPUs (Intel Xeon).", "r²SCAN+rVV10 single point with independent-particle optics (77 atoms, 80 k-points, 307 bands, k·p interpolation between the k-points, spin-polarised): 8.1 min on 16 vCPUs (Intel Xeon).", "r²SCAN+rVV10 single point with independent-particle optics (77 atoms, 80 k-points, 1 k-point for the optics, 95 empty bands, spin-polarised): 2.7 min on 16 vCPUs (AMD EPYC).", "Together these used 3.8 vCPU-hours."]}}